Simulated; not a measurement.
{"formula": "Na2LaTmTe4", "space_group": "P2/m", "property": "band gap", "method": {"name": "HSE06, without phonons or spin–orbit coupling, but for the values that name the coupling", "program": "our DFT code", "known_error": "In our tests on six semiconductors with 4f electrons in the core, HSE06's gap was narrower than the measured one, mostly an edge of absorption, by 0.35 eV on average and by up to 0.6."}, "notes": ["Real 4f levels can lie within the gap, and absorb light below it.", "Coordinates of k are in the reciprocal axes of the conventional cell.", "The remaining notes are on the crystal's structure and ground state.", "Tm is calculated as trivalent, with its 4f electrons held in the core, so their moment and levels are left out. Its PAW file is pslibrary's, regenerated with an added f projector that was set by agreement with VASP.", "Tm's empty 4f level may really lie below the conduction band, and narrow the gap.", "The ground state's values with spin–orbit coupling are our DFT code's without it, plus the changes that VASP finds in r²SCAN, since our DFT code can't add it with our PAW files that hold 4f electrons in the core."], "caution": "The crystal's structure or ground state is in some doubt; see the notes after the results.", "values": {"band_gap_eV": 1.9, "gap_type": "direct", "valence_top_at": "Γ", "conduction_bottom_at": "Γ", "least_direct_gap_eV": 1.9, "band_gap_with_spin_orbit_eV": 1.63, "least_direct_gap_with_spin_orbit_eV": 1.63}, "structure": {"cell": {"a": 7.77, "b": 4.477, "c": 7.85, "beta": 109.19}, "sites": [["Na", "1a", 0, 0, 0], ["Na", "1e", 0.5, 0.5, 0], ["La", "1f", 0, 0.5, 0.5], ["Tm", "1g", 0.5, 0, 0.5], ["Te", "2m", 0.2611, 0, 0.7422], ["Te", "2n", 0.2677, 0.5, 0.2651]], "relaxed_in": "r²SCAN+rVV10", "starting_structure": "a calculated one from the Alexandria database"}, "ground_state": {"method": "r²SCAN+rVV10", "program": "our DFT code", "energy_above_hull_meV_per_atom": 12, "band_gap_eV": 1.62, "band_gap_with_spin_orbit_eV": 1.36, "magnetic_order_without_4f_moments": "none"}, "notes_on_the_results": {"notes": ["The conduction bands are as low at the zone-boundary point k = (0.5, 0.5, −0.5), to within 0.01 eV.", "The gap with spin–orbit coupling is HSE06's, less the 0.27 eV that the coupling takes from the gap in VASP's r²SCAN on this structure. That is only an estimate, and may be too wide, since VASP's band edges weren't searched for. The least direct gap with it is estimated in the same way. The coupling can't be added in our DFT code, since our PAW files with 4f electrons in the core are only scalar-relativistic.", "The remaining notes are on the crystal's structure and ground state.", "The ground state's band edges weren't searched for again with spin–orbit coupling, so its gap with that may be too wide."]}, "run_times": {"this_property": ["Our DFT code, HSE06 single point with band energies (8 atoms, 45 k-points, bands at 7 k-points): 2.1 min on 16 vCPUs (AMD EPYC)."]}}